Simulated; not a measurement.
{"formula": "NaScP2S6", "space_group": "Fdd2", "property": "relaxed structure and formation energy", "method": {"name": "r²SCAN", "program": "dft", "known_error": "On compounds other than oxides and halides in our tests, it missed measured formation enthalpies by 0.06 eV per atom and volumes by 1.6% on average. Its competing phases and elements may have used any of our builds. Put on one zero, their energies agreed within 0.13 meV per atom in nine of ten, but about one magnetic run in fifty ended in another state."}, "notes": ["A learned potential took the relaxation's first steps, and DFT finished it. No distortion of lower symmetry was looked for, except any that an order of spins or orbitals brings, so the crystal may be unstable against one.", "The hull is built from a list of measured and predicted phases of these elements, in the same method. Most of those were relaxed by a learned potential and then loosely by DFT, which in a few left the potential's cell as it was.", "In our tests the cohesive energies of 22 transition metals missed by 0.4 eV per atom on average, and a compound carries its elements' errors in proportion.", "A label such as S1 counts that element's sites, in the structure's order.", "Our list of phases has no other structure of this formula, so none was compared.", "The gap in r²SCAN is typically 20 to 30% too narrow, by our tests."], "structure": {"cell": {"a": 8.277, "b": 11.262, "c": 21.775}, "sites": [["Na", "8a", 0, 0, 0], ["Sc", "8a", 0, 0, 0.3351], ["P", "16b", 0.1093, 0.4421, 0.6731], ["S", "16b", -0.0024, 0.2712, 0.8489], ["S", "16b", 0.0259, 0.2356, 0.5026], ["S", "16b", 0.0258, 0.2733, 0.667]], "relaxed_in": "r²SCAN", "before_relaxation": {"source": "a calculated one from the Open Quantum Materials Database", "space_group": "Fdd2", "cell": {"a": 8.108, "b": 11.282, "c": 21.852}, "sites": [["Na", "8a", 0, 0, 0], ["Sc", "8a", 0, 0, 0.333], ["P", "16b", 0.1121, 0.4415, 0.6719], ["S", "16b", 0.0039, 0.2717, 0.8477], ["S", "16b", 0.0191, 0.2339, 0.5013], ["S", "16b", 0.0228, 0.2733, 0.6649]]}}, "values": {"formation_energy_eV_per_atom": -1.023, "energy_above_hull_meV_per_atom": 0, "cohesive_energy_eV_per_atom": 3.98, "band_gap_eV": 2.99, "gap_is_direct": false, "least_direct_gap_eV": 3.03, "density_g_per_cm3": 2.11, "volume_Å3_per_atom": 25.37, "magnetic_order": "none", "dimensions_of_bonding": 3, "is_polar": true, "nearest_neighbours_Å": {"P–S": 2.02, "Sc–S": 2.59, "Na–S": 2.92}, "neighbours": {"Na": "6 S (2 at 2.92, 2 at 2.98 and 2 at 2.99 Å) [NaS₆ octahedron, angles 82 to 104°]", "Sc": "6 S at 2.59 Å [ScS₆ octahedron, angles 79 to 98°]", "P": "3 S (1 at 2.02 and 2 at 2.03 Å) and 1 P at 2.23 Å", "S1": "1 P at 2.02 Å, 1 Sc at 2.59 Å (P–S–Sc 84°) and 1 Na at 2.98 Å", "S2": "1 P at 2.03 Å, 1 Sc at 2.59 Å (P–S–Sc 106°) and 1 Na at 2.99 Å", "S3": "1 P at 2.03 Å, 1 Sc at 2.59 Å (P–S–Sc 84°) and 1 Na at 2.92 Å"}, "shortest_distances_of_other_pairs_Å": {"Na–Sc": 3.96}, "lowest_mixture_of_other_formulas": [{"formula": "ScPS4", "space_group": "P-1", "share_of_atoms": 0.6, "formation_energy_eV_per_atom": -1.087, "structure_is_from": "the Materials Project"}, {"formula": "Na4P2S6", "space_group": "C2/m", "share_of_atoms": 0.3, "formation_energy_eV_per_atom": -1.012, "structure_is_from": "the Materials Project"}, {"formula": "PS", "space_group": "P2_1/c", "share_of_atoms": 0.1, "formation_energy_eV_per_atom": -0.194, "structure_is_by_analogy": true}], "energy_above_that_mixture_meV_per_atom": -48}, "notes_on_the_results": {"notes": ["Through its 6 S, Na shares edges with 2 Sc, and corners with 2 Sc and 6 P. Through its 6 S, Sc shares edges with 2 Na and 2 P, and corners with 2 Na and 2 P. Through its 3 S, P shares an edge with 1 Sc, and corners with 3 Na and 1 Sc.", "The formation energy is relative to bcc Na, hcp Sc (ferromagnetic in r²SCAN, unlike the real metal; the moments lower that metal by about 40 meV per Sc atom), black P (measured enthalpies usually start from red P or else from white P, which lies higher) and orthorhombic S₈.", "The PS in the mixture lies 30 meV per atom below a measured form, which is in space group C2/c (COD 2106562).", "The relaxed crystal is itself among the listed phases, one from OQMD.", "No moments survive from a start with parallel spins.", "The band gap is indirect, from a point near k = (0.44, 0.28, 0) to Γ. The least direct gap lies at Γ. Here k is in the reciprocal axes of the conventional cell."]}, "run_times": {"relaxation_and_ground_state": ["r²SCAN single point (20 atoms, 24 k-points, spin-polarised): 24 s on 4 vCPUs (AMD EPYC).", "r²SCAN single point (20 atoms, 96 k-points): 13 s on 16 vCPUs (Intel Xeon).", "r²SCAN relaxation (20 atoms, 24 k-points, 6 steps): 12 s on 16 vCPUs (AMD EPYC).", "r²SCAN single point with band energies, 2 runs (20 atoms, 24 k-points): 14 s (bands at 24 k-points) and 15 s (bands at 44 k-points) on 16 vCPUs (AMD EPYC).", "r²SCAN single point with band energies (20 atoms, 24 k-points, bands at 15 k-points): 30 s on 4 vCPUs (AMD EPYC).", "Together these used 18 vCPU-minutes."]}}